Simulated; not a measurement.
{"film": "amorphous In–Ga–Zn oxide (In:Ga:Zn = 1:1:4)", "defect": "one added F", "series": "Added F atoms in amorphous In–Ga–Zn oxide (In:Ga:Zn = 1:1:4), from site to site", "method": "Plane-wave PAW DFT in our DFT code, at the one k-point (¼, ¼, ¼) and at the film's own fixed lattice. r²SCAN found the structures, with the middle of a smooth cutoff at 330 eV in the searches and then at 540 eV. HSE06, DD-PBE0 and HISS are single points at those structures, at 510 eV. DD-PBE0 has 1/ε∞ = 0.272 of exact exchange, by the film's calculated ε∞, and HISS is a double range-separated hybrid. An even number of electrons was relaxed without spin, and then tested for a lower magnetic state in r²SCAN, but not in the hybrids. \"HSE06, relaxed\" is no single point, but has each structure converged again in HSE06. At each charge DFT relaxed starting structures about the site. Where a first round of those gave a form of the wanted sort, with an even number of electrons, a learned potential proposed more. The lowest form of that sort was taken, which needn't be the lowest in the cell. Where hops were searched, it then settled, step by step, into any lower minimum that it reaches with its charge kept, either over less than 0.2 eV or, if that minimum is no hop away, by a way no higher than its lowest hop. The film wasn't annealed about it. Only the ion F⁻ was searched, between the film's atoms or in the place of an O that it pushes out. The first starts lay within about 3.5 Å of the chosen O, and were followed wherever they relaxed to. A formation energy has the Fermi level at the same method's conduction edge, counts F from ½F₂ at rest, and has Kumagai and Oba's correction for a charge's images. The edges are from a 2×2×2 mesh through Γ. Electrons that spread over more than a quarter of the atoms are the band's, and give no value. Atoms' charges and spins, lengths and harmonic wavenumbers are r²SCAN's, the last with all but the defect's own atoms held. A free energy adds the ideal gases, those atoms' modes and an O₂'s spin states, less the chosen O's three modes for each O of the film that those atoms include or replace, and no other change in the film's vibrations or edges. To see whether the glass itself had relaxed, each of r²SCAN's forms was undone and relaxed, which can miss a gain. A form one hop away wasn't, and may include one. It's the end of a hop that was recorded, and others may end lower. In, Ga and Zn count as bonded to O, F or N within 2.65, 2.35 and 2.5 Å, and to Cl within 0.35 more. Two anions are bonded within 2.1 Å, or 2.3 with Cl. A metal's count of O leaves out an added O₂. Its bond to O is broken or made if it passes that length by 0.15 Å on both sides. Coordinates are in Å from the middle of the defect's anions, or from the O that has most of a lone hole, as are a form's distances to the chosen site and to other forms. The film's change leaves out any atom that is added or taken out, with its bonds.", "film's_making": "The film is modelled by 6 cubic, periodic and stoichiometric cells of 156 atoms, with no surface and no hydrogen of their own. A learned potential cooled each from a melt, at 10 K/ps from 1,900 to 700 K, at no pressure. 2 more of this film's cells were dropped for beginning to crystallise. r²SCAN relaxed the cells to zero pressure, though a cube keeps a shear stress of about 1 GPa, and aged them: it put a vacancy (neutral, and +2) or a proton at each O, or a hydride beside each metal atom, relaxed, undid that and relaxed again, and kept any form that was over 0.04 eV lower with no O–O or metal–metal bond. A wider search can still find lower ones. A sputtered or ALD film isn't made so, and its structure may differ.", "known_errors": "At 30 sites of ten such defects in three compositions, r²SCAN's search was repeated with up to twice the starts and other random shakes. Of their 55 forms, 51 kept their energy within 0.05 eV. The other four differed by 0.3 to 0.5 eV (20 to 35% of r²SCAN's mean gap), two each way, so a search can miss a lower form. In cells four times as large, relaxed again in r²SCAN at the lower cutoff and with no new search, 55 formation energies moved by 0.13 eV, and 39 levels by 0.12 (root mean squares; both about 9% of that gap). Those of charged added O, of two holes and of two trapped electrons moved by up to 0.5. At the same structures, 16 r²SCAN levels differed in VASP by 0.04 eV, and 47 formation energies by 0.08 (root mean squares; 3 and 6% of that gap).", "lab_check": "No energy or level of this defect in an amorphous film was compared with a measurement, so those and their trends with composition are unchecked. In crystals, the enthalpies of making ZnF₂ and GaF₃ from their metals' oxides and F₂, with O₂ given off, were compared with measured ones, at 298 K and with r²SCAN's harmonic modes. HSE06's were 2.5% off (0.05 eV for each F; a root mean square), within our bar of 0.2 eV, r²SCAN's and DD-PBE0's 3%, and HISS's 6%. HSE06's gap of amorphous InGaZnO₄ is 21% under measured ones, and DD-PBE0's and HISS's are 8 to 9% over.", "cell": {"atoms": "In12 Ga12 Zn48 O84", "side_Å": 12.52, "film's_density_g/cm³": 5.7}, "site": "cell 4, site 118, an O that was chosen at random, apart from its cell's others, though its defect then led to a lower form of the cell", "cell's_gap_eV": {"r²SCAN": 1.25, "HSE06": 2.41, "DD-PBE0": 3.32, "HISS": 3.31, "HSE06, relaxed": 2.46}, "calculated_static_permittivity_in_the_correction": 12.2, "charges": [{"charge": "−1", "starting_structures": "46", "it_is": "a fluoride ion", "its_anions": [{"atom": "F", "its_metals_(and_how_many_O_each_has)": "Zn at 2.10 Å (3 O), Zn at 2.19 Å (4 O), Zn at 2.24 Å (4 O), In at 2.49 Å (4 O)", "Bader_charge_e": -0.81}], "from_the_chosen_site_Å": 6.16, "film's_change": {"furthest_move": "O by 0.94 Å", "move_over_0.5_Å": "1 O and 1 Zn", "bonds_broken": "1 Zn–O", "bonds_made": "1 Zn–O"}, "atoms_within_3.5_Å_xyz": "F 0.00 0.00 0.00; Zn 1.57 1.22 0.68; Zn 0.30 -2.11 -0.51; Zn -1.58 -0.53 1.50; In 0.70 0.67 -2.29; O 1.49 -1.21 -1.84; O 0.49 2.72 0.32; O -1.48 -2.33 0.50; O -1.32 0.73 -2.49; O -0.30 -0.25 2.90; O 1.23 -2.37 1.22; O 2.42 1.28 -1.13; Ga 1.23 -1.13 2.58; O -2.38 1.25 1.54; Zn -1.15 2.68 1.27; O 2.44 0.31 2.15", "its_own_atoms'_wavenumbers_cm⁻¹": [295, 262, 210], "formation_energy_eV": {"r²SCAN": -3.5, "HSE06": -3.46, "DD-PBE0": -3.88, "HISS": -4.04, "HSE06, relaxed": -3.47}, "of_which_the_images'_correction_in_r²SCAN_eV": 0.09, "to_add_for_a_free_energy_eV": {"against": "1 bar of F₂", "100 °C": 0.32}}], "notes": ["Adding this defect and undoing it lowered the cell by 0.56 eV in r²SCAN, so the search began again from the lower cell, in which the chosen O may have moved, and all values are counted from that.", "At charge −1, a lower form was kept from the search before that. Its film's change may include the difference between the two cells.", "At charge −1, the film doesn't go back once the defect is undone, but in r²SCAN stays 0.17 eV over where it began."], "note_on_the_runs": "A run of rough relaxations has up to four, with the time of all and the steps of the longest.", "run_times": ["rough r²SCAN relaxations of a search, in our DFT code, 34 runs (156 to 157 atoms): 71 to 1,622 s each on 4 vCPUs (AMD EPYC, Intel Xeon).", "relaxations with a learned potential, and not DFT, 2 runs (157 atoms): 6 s each on one shared H100.", "r²SCAN relaxation and single point, in our DFT code, 4 runs (156 to 157 atoms): 136 to 223 s each on 8 vCPUs (AMD EPYC, Intel Xeon).", "single points in HSE06, DD-PBE0, HISS, with the search for lower states, in our DFT code, 2 runs (156 to 157 atoms): 48 s each on one H100.", "HSE06 relaxation and single point, in our DFT code, 2 runs (156 to 157 atoms): 21 to 31 s each on one H100.", "r²SCAN force constants by finite differences, in our DFT code, 2 runs (156 to 157 atoms): 156 to 365 s each on 8 vCPUs (AMD EPYC, Intel Xeon).", "the molecule F₂ in each method, with its modes, in our DFT code (2 atoms): 183 s on 8 vCPUs (AMD EPYC).", "rough r²SCAN relaxations of a search, in our DFT code (156 atoms): 9 s on one H200.", "single points in r²SCAN, HSE06, DD-PBE0, HISS, with the search for lower states, in our DFT code (156 atoms): 104 s on one H100.", "single points in HSE06, with the search for lower states, in our DFT code (156 atoms): 35 s on one H100.", "r²SCAN relaxation and single point, in our DFT code (156 atoms): 16 s on one H200."]}